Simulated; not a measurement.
{"formula": "ScZr2AlN", "space_group": "P4/mmm", "property": "orbital make-up of the electronic states", "method": {"name": "r²SCAN, with Löwdin's projections of the states", "program": "our DFT code", "known_error": "In our tests on 61 crystals, our DFT code and VASP agreed within 0.05 eV on a centre and 1 point on a share nine times in ten, but another choice of orbitals often changes a share by 10 to 60% of itself, and typically moves a centre by 0.1 eV, or by 0.3 for an early metal's d and 0.7 for a metal's p."}, "notes": ["Our DFT code projects the states on free atoms' orbitals, made orthogonal by Löwdin's method, and our own script averages over energy, so counts and shares are approximate.", "A shell's centre is the mean energy of the middle 80% of its filled states, over all its element's atoms, and its marks are the means around their 10% and 90% points. Its count includes its share of the bonds, so a formally empty shell has one too.", "What a shell has below the lowest energy that is counted, as in the 2s bands of N, O and F, is left out, so its count can be short.", "Energies are from the Fermi level, and states are counted down to −12 eV. A shell may have gaps between its marks, so its centre is a mean and needn't be a level. Weight in a distant band can pull a mark far out, and the centre too.", "Densities of states are of both spins, and are converged to about 5%, except beside narrow peaks and in dips. Those at the Fermi level are averaged over about 0.1 eV, so beside a steep edge they take in its tail.", "The rest of the states lies in shells that aren't named, such as most elements' outer s, or in no orbital, as between the atoms. Most metals' empty p shells aren't projected on, so their neighbours' counts and shares take in part of that weight.", "The d shell of Sc is wide enough to take in part of the neighbours' states, so its weight in the filled states and at the Fermi level can be too high."], "structure": {"cell": {"a": 4.464, "c": 4.362}, "sites": [["Sc", "1a", 0, 0, 0], ["Zr", "2e", 0, 0.5, 0.5], ["Al", "1c", 0.5, 0.5, 0], ["N", "1b", 0, 0, 0.5]], "relaxed_in": "r²SCAN", "starting_structure": "a calculated one from the Alexandria database"}, "values": {"filled_shells": {"Sc 3d": {"electrons_per_atom": 1.8, "centre_eV": -2.35, "lower_mark_eV": -5.7, "upper_mark_eV": -0.3}, "Zr 4d": {"electrons_per_atom": 2.9, "centre_eV": -2.43, "lower_mark_eV": -5.7, "upper_mark_eV": -0.4}, "Al 3p": {"electrons_per_atom": 2.5, "centre_eV": -2.46, "lower_mark_eV": -4.1, "upper_mark_eV": -1.8}, "N 2p": {"electrons_per_atom": 4.1, "centre_eV": -5.04, "lower_mark_eV": -6.4, "upper_mark_eV": -3.7}}, "states_at_the_fermi_level_per_eV_per_atom": 0.63, "mean_states_per_eV_per_atom_in_ranges_from_the_fermi_level": {"−1.5 to 0 eV": 0.38, "−0.3 to 0 eV": 0.51, "0 to 0.3 eV": 0.68, "0 to 1.5 eV": 0.89}, "shares_at_the_fermi_level_percent": {"Zr 4d": 64, "Sc 3d": 22, "N 2p": 3, "Al 3p": 3, "the rest": 8}, "states_at_the_fermi_level_per_eV_per_atom_of_its_element": {"Sc 3d": 0.69, "Zr 4d": 1.0, "Al 3p": 0.096, "N 2p": 0.1}}, "ground_state": {"method": "r²SCAN", "program": "our DFT code", "energy_above_hull_meV_per_atom": 80, "magnetic_order": "none"}, "notes_on_the_results": {"notes": ["Within 1.5 eV of the Fermi level the density of states, per eV and atom and averaged over about 0.1 eV, is highest (1.80) at +0.90 eV. It stays above half of that from +0.53 to +1.08 eV. Within 1.5 eV of the Fermi level it is lowest (0.23) at −1.40 eV."]}, "run_times": {"this_property": ["Our DFT code, r²SCAN single point with density of states (5 atoms, 8×8×8 k-mesh, 15×15×15 k-mesh for the density of states): 20 s on 4 vCPUs (AMD EPYC)."]}}